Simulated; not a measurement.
{"fragment": "N2", "formula": "N2", "face": "δ-Ni₂Si(100)", "about": "Part of a network of reactions for the thermal atomic layer deposition of Ni2Si on itself. The slab was cut from the crystal at rev-vdW-DF2's lattice (a = 5.016, b = 3.715, c = 7.040 Å), and is 6.9 Å thick, with its lowest 44% of atoms held and Ni outermost. In rev-vdW-DF2 it had the lowest surface energy, by only 1 to 3%, of 57 endings of 9 low-index faces that aren't polar, each in its smallest cell, at chemical potentials midway between those of the film's equilibria with its two neighbouring solids. In rev-vdW-DF2's tests of this slab with Cl, CO and an adatom, a finer k-mesh than the energies' moved an energy of adsorption by up to 0.007 eV (0.5%), a wider cell (where the site was the same) by 0.009 eV (0.7%), and more held layers by 0.07 eV (5.0%), where the percentages are of those energies' mean size. The film is taken to be this form of the crystal, though it may grow in another, or be amorphous.", "method": "Plane-wave PAW DFT. rev-vdW-DF2 made the structures and vibrations, from starts that learned potentials proposed, and r²SCAN+rVV10, optB88-vdW and RPBE are single points on those structures. optB88-vdW is close kin to rev-vdW-DF2, so their agreement shows little, and RPBE has no dispersion, so it binds large fragments too weakly. A star marks what is adsorbed. Each fragment is alone in its cell on a clean face, where a film that grows is crowded and rough. Energies are electronic, with no zero-point energy unless they say so. The slab is Ni48Si24, with its lowest 32 atoms held, in a cell of 1.05 nm² by 22.5 Å, with a dipole correction. Its k-mesh is 2×2 shifted for structures and 3×3 for energies, which are extrapolated from a Gaussian smearing of 0.2 eV. Each energy had a search for lower electronic states. rev-vdW-DF2's also tested for a magnet, and the other methods have spin only where it found one. Free molecules and solids were relaxed in rev-vdW-DF2 too, in cells and meshes of their own, and each method has one cutoff for them and the slab. Atoms count as bonded within 1.22 times the sum of their covalent radii plus 0.1 Å, and hollows of different stacking aren't told apart. Wavenumbers are with the slab held still, so by the reduced mass the stretch of a bond to one of its atoms is too low, by up to about half where that atom is much the lighter.", "search": "The learned potential PET-MAD relaxed 40 starts, which were made by docking it at random sites. It then tried 16 changes to the lowest. Another learned potential relaxed 48 more starts. DFT relaxed 3 of the proposed structures.", "known_errors": ["Against 9 binding energies of H, O and small molecules on Ru, Rh and Ir, derived from measurements, the mean absolute error was 0.33 eV (29% of the mean size) in rev-vdW-DF2, 0.49 (43%) in r²SCAN+rVV10, 0.33 (29%) in optB88-vdW and 0.29 (25%) in RPBE. In rev-vdW-DF2, all of them were too strong. RPBE's error is mostly that of NH₃ and two alkanes, which it binds too weakly or not at all. In rev-vdW-DF2, 7 differences between them of over 0.2 eV (0.61 on average) were 25% off, and 100% had the right sign. So rev-vdW-DF2 missed our pass mark (0.2 eV and 25%, with differences under 50% off and 85% right in sign). Trends between faces are barely tested. No measured case had a halogen, a precursor or a large ligand, or was on Mo or a compound.", "A random 75 early fragments were searched again, about three times as hard and from another seed. In rev-vdW-DF2 that found a state over 0.1 eV lower (3% of a mean formation energy) in 6 of them, by at most 0.8 eV. The larger ones among them had had about 50 to 65 starts on PET-MAD, where later ones have 112."], "adsorption_energy_eV": {"reaction": "N2(g) → N2*", "rev-vdW-DF2": -0.91, "r²SCAN+rVV10": -1.02, "optB88-vdW": -0.88, "RPBE": -0.56, "range": "0.46 eV, 55% of their mean size (0.14 eV without RPBE)", "signs": "agree"}, "formation_energy_eV": {"reaction": "2 NH3(g) → N2* + 3 H2(g)", "rev-vdW-DF2": 0.78, "r²SCAN+rVV10": 0.97, "optB88-vdW": 0.67, "RPBE": 1.05, "range": "0.38 eV, 44% of their mean size (0.30 eV without RPBE)", "signs": "agree"}, "desorption": {"about": "Whole, by detailed balance with an ideal gas, assuming that every collision sticks with no barrier, on 15 sites a nm². It may react sooner. The adsorbate's atoms vibrate harmonically on a rigid slab, with imaginary modes and those under 50 cm⁻¹ raised to that, which understates the entropy of what is loosely bound.", "°C": [200, 300, 400], "rev-vdW-DF2_zero_point_change_on_adsorbing_eV": 0.06, "free_energy_of_adsorption_at_10_Pa_eV": {"rev-vdW-DF2": [0.17, 0.39, 0.6], "r²SCAN+rVV10": [0.06, 0.28, 0.49], "optB88-vdW": [0.2, 0.41, 0.63], "RPBE": [0.52, 0.74, 0.95]}, "log10_rate_constant_per_s": {"rev-vdW-DF2": [6.0, 7.5, 8.6], "r²SCAN+rVV10": [4.8, 6.6, 7.8], "optB88-vdW": [6.3, 7.8, 8.8], "RPBE": [9.7, 10.6, 11.2], "range": [4.9, 4.0, 3.4], "range_without_RPBE": [1.5, 1.2, 1.0]}}, "in_rev-vdW-DF2": {"bonded": "N to 1 Ni", "bonds_to_the_slab_Å": {"N2–Ni(s)": [1.82]}, "own_bonds_Å": {"N1–N2": 1.12}, "bader_charge_e": -0.2, "bader_charges_e": {"N1": 0.04, "N2": -0.24}, "work_function_eV": {"clean": 4.95, "with_it": 5.04}, "d_band_centre_of_the_bonded_atoms_when_clean_eV": -1.33, "largest_move_of_a_slab_atom_Å": 0.11, "wavenumbers_cm-1": "49 53 301 315 341 2186", "poses_and_their_eV_above_it_on_the_structures_mesh": [["N to 1 Ni", 0.0], ["N to 1 Ni (×2)", 0.21], ["N to 1 Ni", 0.42]], "structure_Å": "N1 0.00 0.00 3.04; N2 0.02 0.03 1.93; Ni(s) 0.06 0.08 0.11"}, "run_times": ["a search for a fragment's poses with the learned potential PET-MAD (74 atoms): 178 s on 16 vCPUs (AMD EPYC).", "relaxations with a learned potential, and not DFT (74 atoms): 7 s on one shared H100.", "rev-vdW-DF2 relaxation of a slab, 4 runs (72 to 74 atoms): 23 to 72 s each on 16 vCPUs (AMD EPYC, Intel Xeon).", "rev-vdW-DF2 single point on a slab, with a search for lower electronic states, 3 runs (72 to 74 atoms): 21 to 206 s each on 16 vCPUs (AMD EPYC).", "r²SCAN+rVV10 single point on a slab, with a search for lower electronic states, 2 runs (72 to 74 atoms): 89 to 122 s each on 16 vCPUs (AMD EPYC).", "optB88-vdW single point on a slab, with a search for lower electronic states, 2 runs (72 to 74 atoms): 32 to 45 s each on 16 vCPUs (AMD EPYC).", "RPBE single point on a slab, with a search for lower electronic states, 2 runs (72 to 74 atoms): 26 to 36 s each on 16 vCPUs (AMD EPYC).", "rev-vdW-DF2 force constants of an adsorbate by finite differences in the DFT code (74 atoms): 159 s on 16 vCPUs (AMD EPYC)."]}